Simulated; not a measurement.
{"material": "amorphous Fe₆₆B₃₄", "nominal_atomic_percent": {"B": 34.0, "Fe": 66.0}, "how_its_cells_were_made": "The learned potential PET-OMat-S 1.0 cooled 4 melts of about 100 atoms (starting temperature 2300 to 2500 K) at 62 to 69 K/ps, with its pressure corrected to DFT's, to 45% of their starting temperature, and then to 300 K in a few ps. VASP, in r²SCAN at one k-point, with collinear spin from a ferromagnetic start, then relaxed each glass's atoms and volume at 0 K. So fast a quench leaves more disorder than a real glass has, and the composition may really crystallise or unmix.", "cell": "Number 2 of 4. One cell's values scatter about the glass's.", "atoms_in_the_cell": {"B": 34, "Fe": 66}, "structure": {"method": "A learned potential's quench, relaxed in r²SCAN by VASP.", "cubic_cell_side_angstrom": 9.837, "positions_angstrom": {"B": [[1.99, 0.58, 1.93], [8.27, 5.64, 9.24], [9.22, 8.8, 4.75], [4.27, 2.4, 7.16], [9.27, 4.13, 1.64], [7.01, 1.48, 4.06], [3.55, 4.5, 1.16], [0.36, 7.91, 8.62], [6.87, 8.39, 7.01], [8.65, 5.07, 4.57], [6.44, 2.03, 0.04], [3.5, 7.69, 0.7], [0.15, 7.24, 4.17], [0.1, 0.39, 1.77], [8.35, 3.05, 7.45], [4.41, 2.5, 3.39], [7.13, 3.3, 8.93], [1.65, 3.43, 4.51], [8.16, 0.18, 1.68], [1.21, 3.55, 8.69], [2.4, 4.9, 5.07], [6.9, 7.47, 2.91], [6.26, 6.11, 2.0], [0.84, 7.19, 2.56], [4.84, 1.46, 0.49], [2.89, 8.47, 6.83], [4.35, 6.3, 8.18], [1.69, 2.19, 5.66], [9.83, 3.99, 7.31], [6.75, 0.36, 7.02], [7.2, 9.1, 8.58], [5.96, 4.72, 6.08], [3.6, 9.4, 8.11], [3.85, 7.46, 5.64]], "Fe": [[8.83, 8.3, 2.54], [2.97, 0.97, 6.61], [8.51, 2.07, 1.04], [7.92, 1.71, 5.87], [5.03, 3.5, 9.71], [0.95, 1.53, 0.15], [4.95, 9.06, 6.5], [4.36, 5.49, 4.93], [2.99, 8.42, 2.53], [1.39, 3.91, 0.88], [2.26, 6.78, 4.18], [6.46, 0.06, 0.5], [8.37, 5.97, 2.66], [1.01, 9.21, 3.46], [8.9, 9.37, 7.12], [8.24, 7.09, 5.46], [8.83, 0.87, 3.59], [1.44, 9.64, 8.18], [7.96, 4.83, 6.5], [5.15, 7.98, 4.13], [6.09, 3.29, 4.58], [7.31, 7.28, 0.51], [1.25, 8.6, 0.84], [2.53, 7.47, 8.73], [5.31, 4.21, 2.4], [8.97, 9.25, 9.78], [3.72, 3.12, 5.3], [5.16, 0.93, 8.29], [2.76, 6.21, 6.74], [0.56, 5.79, 8.28], [3.4, 9.79, 0.27], [5.16, 1.02, 4.91], [2.94, 2.17, 8.83], [7.25, 4.54, 0.92], [0.47, 5.56, 5.78], [5.23, 8.08, 8.84], [6.66, 9.51, 2.9], [2.21, 6.17, 1.34], [3.06, 9.2, 4.82], [0.39, 1.89, 7.53], [6.42, 5.31, 8.38], [6.58, 5.67, 4.18], [4.19, 6.26, 2.61], [8.29, 7.21, 8.03], [3.27, 2.39, 1.49], [2.84, 4.9, 9.02], [9.74, 6.39, 0.69], [2.6, 1.48, 3.88], [2.95, 4.17, 3.13], [0.87, 7.91, 6.25], [4.83, 5.94, 0.31], [0.63, 4.97, 3.27], [5.76, 6.74, 6.51], [4.36, 4.48, 7.31], [9.13, 3.78, 9.31], [5.28, 8.12, 1.56], [0.59, 0.55, 5.5], [1.99, 3.78, 6.84], [7.2, 9.31, 5.14], [6.22, 2.04, 2.22], [9.63, 3.2, 5.29], [6.23, 2.91, 7.08], [4.38, 0.46, 2.51], [0.69, 2.38, 2.69], [7.87, 1.35, 8.52], [8.12, 3.43, 3.32]]}}, "density": {"method": "The volume that VASP's r²SCAN gave after the learned potential's quench.", "known_error": "Against 31 measured amorphous metals it was 3% high on average, and its root-mean-square error in a change was 9%.", "g_per_cm3": 7.07}}